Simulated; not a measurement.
{"formula": "CsCaBr3", "space_group": "Pm-3m", "property": "electric field gradients and quadrupole couplings", "method": {"name": "r²SCAN+rVV10", "program": "dft", "known_error": "In our tests on 74 crystals, 83 quadrupole couplings of various elements lay typically 10% from the measured ones, and within 25% four times in five, though small ones can be far off."}, "notes": ["The gradients are for atoms at rest. Vzz is the tensor's principal value of largest size. A coupling is the size of eQVzz/h, for the isotope's tabulated quadrupole moment Q (Stone, IAEA, INDC(NDS)-0833, 2021).", "The remaining notes are on the crystal's structure and ground state.", "The gap of a halide in r²SCAN+rVV10 is typically 25 to 35% too narrow, by our tests."], "values": {"sites": {"Cs": {"Vzz_1e21_V_per_m2": 0.0}, "Ca": {"Vzz_1e21_V_per_m2": 0.0}, "Br": {"Vzz_1e21_V_per_m2": 7.47, "asymmetry": 0.0, "Vzz_axis": "along ⟨100⟩ (towards a neighbouring Ca)", "isotope": "79Br", "quadrupole_coupling_size_MHz": 55.7, "highest_NQR_line_MHz": 27.9}}}, "structure": {"cell": {"a": 5.656}, "sites": [["Cs", "1a", 0, 0, 0], ["Ca", "1b", 0.5, 0.5, 0.5], ["Br", "3c", 0, 0.5, 0.5]], "relaxed_in": "r²SCAN+rVV10", "starting_structure": "a calculated one from the Materials Project"}, "ground_state": {"method": "r²SCAN+rVV10", "program": "dft", "energy_above_hull_meV_per_atom": 0, "magnetic_order": "none"}, "notes_on_the_results": {"notes": ["Among the atoms of Br, Vzz lies along 3 different directions.", "By Löwdin's projections, Br's p orbital along the axis of Vzz holds 1.79 electrons, and the two across it 1.85 each on average. These counts move charge from anions to cations, so they compare only between sites with like neighbours, and to about 0.03 electron. In our tests an imbalance of under 0.2 electron followed the gradient poorly."]}, "run_times": {"this_property": ["r²SCAN+rVV10 single point with electric field gradients (5 atoms, 256 k-points): 6 s on 4 vCPUs (AMD EPYC).", "r²SCAN+rVV10 single point (5 atoms, 256 k-points): 7 s on 4 vCPUs (AMD EPYC).", "Together these used 52 vCPU-seconds."]}}